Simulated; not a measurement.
{"formula": "NaSrYBr6", "space_group": "P-31c", "property": "spin–orbit splittings at the band edges", "method": {"name": "r²SCAN with spin–orbit coupling", "program": "dft", "known_error": "In our tests on 11 semiconductors with no atom heavier than tellurium, r²SCAN's split-off energies were typically 5% under the measured ones (in Carrier and Wei, arXiv:cond-mat/0403409), while its gaps are usually too narrow, and its spin splittings have had only one test against measurement (Sakano et al., arXiv:1205.3005)."}, "notes": ["The bands, and so the gap, were made self-consistent with spin–orbit coupling, with no atom moved.", "The crystal has an inversion, which with time reversal keeps every level twofold, so no band's spins are split.", "The remaining notes are on the crystal's structure and ground state.", "The gap of a halide in r²SCAN+rVV10 is typically 25 to 35% too narrow, by our tests."], "structure": {"cell": {"a": 7.405, "c": 12.643}, "sites": [["Na", "2b", 0, 0, 0], ["Sr", "2c", "1/3", "2/3", 0.25], ["Y", "2d", "2/3", "1/3", 0.25], ["Br", "12i", 0.0247, 0.3557, 0.6235]], "relaxed_in": "r²SCAN+rVV10", "starting_structure": "a calculated one from the Alexandria database"}, "values": {"r²SCAN_gap_without_the_coupling_eV": 4.52, "r²SCAN_gap_with_the_coupling_eV": 4.44, "valence_top_at": "Γ", "conduction_bottom_at": "M", "valence_spin_splitting_meV": 0, "valence_spin_splitting_coefficient_α_eV_Å": 0, "conduction_spin_splitting_meV": 0, "conduction_spin_splitting_coefficient_α_eV_Å": 0}, "ground_state": {"method": "r²SCAN+rVV10", "program": "dft", "energy_above_hull_meV_per_atom": 23, "magnetic_order": "none"}, "notes_on_the_results": {"notes": ["Without the coupling, neither edge is a threefold level that lies clear of the other bands, so no split-off energy is given."]}, "run_times": {"this_property": ["r²SCAN single point, 2 runs (18 atoms): 7 s (18 k-points) and 10 s (75 k-points) on 4 vCPUs (AMD EPYC).", "r²SCAN single point with band energies (18 atoms, 18 k-points, bands at 25 k-points): 8 s on 16 vCPUs (Intel Xeon).", "r²SCAN single point with band energies (18 atoms, 18 k-points, bands at 15 k-points): 27 s on 4 vCPUs (Intel Xeon).", "r²SCAN+SOC single point with band energies (18 atoms, 18 k-points, with a search for the band edges over many further k-points): 21 s on 16 vCPUs (Intel Xeon).", "Together these used 11 vCPU-minutes."]}}